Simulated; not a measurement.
{"formula": "Ti4ZnC2Sb", "space_group": "P-6m2", "property": "orbital make-up of the electronic states", "method": {"name": "r²SCAN, with Löwdin's projections of the states", "program": "our DFT code", "known_error": "In our tests on 61 crystals, our DFT code and VASP agreed within 0.05 eV on a centre and 1 point on a share nine times in ten, but another choice of orbitals often changes a share by 10 to 60% of itself, and typically moves a centre by 0.1 eV, or by 0.3 for an early metal's d and 0.7 for a metal's p."}, "notes": ["Our DFT code projects the states on free atoms' orbitals, made orthogonal by Löwdin's method, and our own script averages over energy, so counts and shares are approximate.", "A shell's centre is the mean energy of the middle 80% of its filled states, over all its element's atoms, and its marks are the means around their 10% and 90% points. Its count includes its share of the bonds, so a formally empty shell has one too.", "In our tests against measurement (in arXiv:1505.05245 and arXiv:2007.11150), r²SCAN put the d states of Zn and Cd 1.6 to 3.2 eV too high.", "Energies are from the Fermi level, and states are counted down to −17 eV. A shell may have gaps between its marks, so its centre is a mean and needn't be a level. Weight in a distant band can pull a mark far out, and the centre too.", "Densities of states are of both spins, and are converged to about 5%, except beside narrow peaks and in dips. Those at the Fermi level are averaged over about 0.1 eV, so beside a steep edge they take in its tail.", "The rest of the states lies in shells that aren't named, such as most elements' outer s, or in no orbital, as between the atoms. Most metals' empty p shells aren't projected on, so their neighbours' counts and shares take in part of that weight.", "These states are calculated without spin–orbit coupling, which would split Sb 5p."], "values": {"filled_shells": {"Ti 3d": {"electrons_per_atom": 2.9, "centre_eV": -2.4, "lower_mark_eV": null, "upper_mark_eV": -0.4}, "Zn 3d": {"electrons_per_atom": 10.0, "centre_eV": -6.79, "lower_mark_eV": -7.0, "upper_mark_eV": -6.6}, "C 2p": {"electrons_per_atom": 3.4, "centre_eV": -3.59, "lower_mark_eV": -5.0, "upper_mark_eV": -2.8}, "Sb 5s": {"electrons_per_atom": 1.6, "centre_eV": -10.42, "lower_mark_eV": -13.3, "upper_mark_eV": -5.0}, "Sb 5p": {"electrons_per_atom": 3.5, "centre_eV": null, "lower_mark_eV": null, "upper_mark_eV": -1.7}}, "states_at_the_fermi_level_per_eV_per_atom": 0.47, "mean_states_per_eV_per_atom_in_ranges_from_the_fermi_level": {"−1.5 to 0 eV": 0.53, "−0.3 to 0 eV": 0.42, "0 to 0.3 eV": 0.56, "0 to 1.5 eV": 0.69}, "shares_at_the_fermi_level_percent": {"Ti 3d": 74, "Sb 5p": 11, "C 2p": 4, "Sb 5s": 1, "the rest": 10}, "states_at_the_fermi_level_per_eV_per_atom_of_its_element": {"Ti 3d": 0.7, "Zn 3d": 0.016, "C 2p": 0.071, "Sb 5s": 0.035, "Sb 5p": 0.41}}, "structure": {"cell": {"a": 3.139, "c": 13.407}, "sites": [["Ti", "2g", 0, 0, 0.3318], ["Ti", "2h", "1/3", "2/3", 0.1646], ["Zn", "1a", 0, 0, 0], ["C", "2i", "2/3", "1/3", 0.2478], ["Sb", "1d", "1/3", "2/3", 0.5]], "relaxed_in": "r²SCAN", "starting_structure": "a calculated one from the Open Quantum Materials Database"}, "ground_state": {"method": "r²SCAN", "program": "our DFT code", "energy_above_hull_meV_per_atom": 74, "magnetic_order": "none"}, "notes_on_the_results": {"notes": ["Part of Sb 5p lies far down, among the s bands, which pull its lower mark down to −8.7 eV, and can pull its centre too, which comes out at −4.42 eV, so neither is given as a value.", "Part of Ti 3d lies far down, among the s bands, which pull its lower mark down to −6.7 eV, so that isn't given as a value.", "Within 1.5 eV of the Fermi level the density of states, per eV and atom and averaged over about 0.1 eV, is highest (1.04) at +1.45 eV. Within 1.5 eV of the Fermi level it is lowest (0.30) at the lower end of that range."]}, "run_times": {"this_property": ["Our DFT code, r²SCAN single point with density of states (8 atoms, 507 k-points, 2,880-point k-mesh for the density of states): 47 s on 4 vCPUs (AMD EPYC)."]}}